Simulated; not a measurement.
{"material": "rock-salt MgO with 2 Be for Mg in 16 formula units, with its cations in a quasi-random order, as a (111) film clamped to the lattice of TiN", "wanted": "its permittivity, soft modes and gap, as a capacitor's dielectric", "series": ["rock-salt MgO with n times 1 Be for Mg, with its cations in a quasi-random order, as a (111) film clamped to the lattice of TiN: the share changes", "rock-salt MgO with 2 Be for Mg in 16 formula units, with its cations in a quasi-random order, as a (hkl) film clamped to the lattice of TiN: the film's plane changes", "rock-salt MgO with 2 Be for Mg in 16 formula units, with its cations in a quasi-random order, as a (111) film clamped to the lattice of an electrode: the electrode changes"], "method": "Plane-wave PAW DFT in VASP 6.6.1 (a patched build, r10), at 0 K and without spin, in a neutral periodic cell, Mg₁₄Be₂O₁₆. It has a cutoff of 600 eV, mostly the GW potentials, a correction for Pulay stress, and 16 k-points, moved a quarter of a step off Γ. Its cations' order is the one in that cell whose pair correlations are nearest to a random alloy's. The learned potential PET-MAD searched for distortions from 33 shaken starts, and PBEsol relaxed its lowest 2 minima and went on from the lowest. As each Be can leave its site in many ways, the stress-free cell at first had three searches, of which a later one replaced the first only if PBEsol put it 3 meV per formula unit lower. Each functional relaxed the atoms and the lattice itself, and went on downhill wherever a vibration at Γ was unstable, alone or with a strain, whose stiffness was taken from the learned potential. So only distortions with this cell's period were tried. PBEsol then relaxed the cell again from the lowest minimum of at least eight more searches, each four times as long as the first and from another seed. None ended in another form of this phase that was clearly lower. Lower forms may remain. The film is a bulk cell with no surfaces, which can stretch and shear out of its plane. Its strain is counted from the stress-free cell's lattice in the same functional, with the shear that its dopants' order gives it, and is positive in tension. The electrode gives only its lattice, which is relaxed in that functional without spin. The misfit is between the two crystals' lattices, each averaged to its ideal phase's symmetry. Force constants are by central differences: along all 93 directions in PBEsol, and along the soft and polar ones (11 in r²SCAN+rVV10 and 8 in the LDA) in the others, with PBEsol's between the rest. Optical permittivities and Born charges are by perturbation theory, which VASP doesn't have for meta-GGAs. So each permittivity that is labelled r²SCAN+rVV10 has that functional's structure and forces, but PBEsol's optical part and Born charges on that structure. For fields of 1 MV/cm, the atoms are relaxed at fixed strain under the field's forces on their zero-field Born charges, with the symmetry that the field leaves. Gaps are on a finer mesh through Γ. A hybrid's is for the r²SCAN+rVV10 structure, as PBEsol's gap there plus the hybrid's change from it on a coarse mesh. The dielectric-dependent hybrid is PBE0 with its share of exact exchange set to 1 over PBEsol's mean optical permittivity there.", "definitions": "Permittivities are relative and at fixed strain, for one domain with classical ions at 0 K, and have no part from moving walls, hopping defects or carriers. a, b and c are the conventional axes of the ideal rock-salt structure, as this cell deforms them. Where it shears them, values along a, b and c are along the three perpendicular directions that lie nearest to them. A mean is a third of the trace. A numerical range is for every force constant being 0.1 eV/Å² stiffer or softer, and a permittivity is given as over a value where a direction that carries a dipole is too flat to resolve. The permittivity between two fields is the change in electric displacement over the change in field, each applied to the relaxed cell. An axis's soft mode is the lowest transverse vibration that gives at least a tenth of the ions' permittivity along it, or else the one that gives most. Where several give about a tenth, a slight change in the forces can change which that is. Even with no strain, a film's plane can split equal vibrations, and so their share. A negative frequency is an imaginary one. A polar distortion is one that allows a polarisation which the ions on their ideal sites wouldn't, and may be only a dopant's off-centring. Shifts are from the nearest ideal sites, less the anions' mean shift. Their polarisation has no part from the electrons, and includes that of the atoms that move around a dopant or vacancy, which isn't ferroelectricity. Space groups hold within 0.012 Å, and coordinations are Hoppe's effective ones. A cell's framework is the bonds of the cations on Mg's sites, up to 1.3 times each one's mean length. The cell counts as its phase while it keeps most of the ideal framework's bonds, gains few others, and keeps roughly its shape, so it may be tilted, distorted, or rebuilt around a dopant.", "known_errors": ["Against measurements, where the first method is judged by marks that were set beforehand. In these checks alone, a cell with any polar distortion counts as having a 1/ε of 0, since none of the measured crystals is ferroelectric.", "1/ε of rock-salt oxides at room temperature, in r²SCAN+rVV10, PBEsol and the LDA: 4 values are off by a mean 20%, 32% and 29%, or with signs −18%, −32% and −27% (mark 20%). That passes.", "1/ε between undoped oxides or their axes, in r²SCAN+rVV10, PBEsol and the LDA: 20 changes are off by 23%, 24% and 26% of their mean size (mark 50%); the sign is right in 20, 20 and 20 of 20 (mark 80%). That passes. Scored again afterwards, with each polar cell's own permittivity: 20 changes are off by 24%, 26% and 26% of their mean size; the sign is right in 20, 19 and 20 of 20.", "1/ε with doping or alloying, in rutile, perovskites and MgO, where Al in rutile has only a sign, in r²SCAN+rVV10, PBEsol and the LDA: 7 changes are off by 132%, 122% and 136% of their mean size (mark 50%); the sign is right in 8, 5 and 7 of 10 (mark 80%). That misses. Scored again afterwards, with each polar cell's own permittivity: 7 changes are off by 62%, 72% and 63% of their mean size; the sign is right in 8, 6 and 7 of 10.", "Anatase's soft mode under strain, with no measurement on strained rutile, in r²SCAN+rVV10, PBEsol and the LDA: 3 changes are off by 113%, 121% and 62% of their mean size (mark 50%); the sign is right in 3, 3 and 3 of 3 (mark 100%). That misses.", "The permittivity in a field has no check against measurements for such oxides.", "Undoped oxides' soft modes at room temperature, in r²SCAN+rVV10, PBEsol and the LDA: 11 values are off by a mean 17%, 27% and 15%, or with signs −14%, −27% and −9% (mark 15%). That misses.", "Lattice constants from rutile to RuO₂, IrO₂ and SnO₂, in r²SCAN+rVV10, PBEsol and the LDA: 6 changes are off by 10%, 17% and 16% of their mean size (mark 20%); the sign is right in 6, 6 and 6 of 6 (mark 100%). That passes.", "Undoped oxides' lattice constants at room temperature, in r²SCAN+rVV10, PBEsol and the LDA: 12 values are off by a mean 0.2%, 0.3% and 1.2%, or with signs −0.2%, −0.3% and −1.2% (mark 0.5%). That passes.", "Undoped oxides' optical permittivity, which for the first method is PBEsol's on its structure, in r²SCAN+rVV10, PBEsol and the LDA: 7 values are off by a mean 15%, 16% and 15%, or with signs 15%, 16% and 15% (mark 10%). That misses.", "Undoped oxides' gaps, mostly optical ones, in HSE06, the dielectric-dependent hybrid, r²SCAN+rVV10, PBEsol and the LDA: 18 values are off by a mean 8%, 6%, 29%, 42% and 40%, or with signs −2.6%, 3.0%, −29%, −42% and −40% (mark 10%); 11 changes are off by 38%, 20%, 38%, 48% and 43% of their mean size (mark 50%); the sign is right in 10, 11, 10, 9 and 10 of 11 (mark 80%). That passes.", "Measured films of about Mg₁₃Be₃O₁₆ have a permittivity of 18 (Lee and others), nearly twice MgO's, which this method misses: r²SCAN+rVV10 gives about 9.6, against MgO's 9.5.", "A finer k-mesh moved a soft mode's force constant by up to 0.1 eV/Å² in rutile, anatase and SrTiO₃, which is about 3% of a permittivity of 100, and 30% of one of 1,000. Equivalent axes can differ by as much. Four cases were repeated whole on finer meshes, which moved their gaps by under 1%.", "In the first 63 repeats in Quantum ESPRESSO, with other potentials, PBEsol's 1/ε differed by a median 3%. Soft crystals differed more: KTaO₃'s permittivity was about 330 here and 2,500 there, and BaO's 109 and 75.", "A doped cell is one arrangement, and not an average over them. So the arrangement, and the cell's shape, can decide the sign of a change, and of a trend with the share.", "The learned potential slightly favours polar forms. Of the first 135 cells that were searched again from another seed, two ended lower, by 1 and 4 meV per formula unit. "], "static_permittivity_normal_to_the_film": {"r²SCAN+rVV10": 9.89, "PBEsol": 10.2, "LDA": 9.76}, "static_permittivity_along_a_b_c": {"r²SCAN+rVV10": [10.7, 9.81, 9.75], "PBEsol": [11.0, 10.2, 10.1], "LDA": [10.5, 9.76, 9.72]}, "mean_static_permittivity": {"r²SCAN+rVV10": 10.1, "PBEsol": 10.4, "LDA": 10.0}, "principal_static_permittivities": {"r²SCAN+rVV10": [9.53, 10.0, 10.7], "PBEsol": [9.82, 10.5, 11.0], "LDA": [9.4, 10.1, 10.5]}, "optical_permittivity_along_a_b_c": {"PBEsol on the r²SCAN+rVV10 structure": [3.21, 3.19, 3.19], "PBEsol": [3.22, 3.2, 3.2], "LDA": [3.17, 3.15, 3.15]}, "normal to the film": {"static_permittivity's_numerical_range": {"r²SCAN+rVV10": [9.82, 9.96], "PBEsol": [10.1, 10.3], "LDA": [9.7, 9.83]}, "permittivity_between_fields_of_±1_MV_per_cm": {"r²SCAN+rVV10": 9.89, "PBEsol": 10.2, "LDA": 9.77}, "polarisation_gained_in_each_field_uC_per_cm2": {"r²SCAN+rVV10": [0.79, 0.79], "PBEsol": [0.81, 0.81], "LDA": [0.78, 0.78]}, "energy_stored_in_each_field_J_per_cm3": {"r²SCAN+rVV10": [0.39, 0.39], "PBEsol": [0.41, 0.41], "LDA": [0.39, 0.39]}}, "soft_mode_along_a_b_c_per_cm": {"r²SCAN+rVV10": [390, 395, 419], "PBEsol": [385, 388, 435], "LDA": [397, 449, 449]}, "its_share_of_the_ions'_permittivity": {"r²SCAN+rVV10": [0.21, 0.12, 0.09], "PBEsol": [0.27, 0.11, 0.11], "LDA": [0.26, 0.14, 0.13]}, "the_cell's_lowest_and_highest_optical_vibration_per_cm": {"PBEsol": [195, 847]}, "gap_eV": {"r²SCAN+rVV10": 5.26, "PBEsol": 4.41, "LDA": 4.7, "HSE06": 6.2, "dielectric-dependent hybrid": 7.58}, "dielectric-dependent_hybrid's_share_of_exact_exchange": 0.313, "space_group": {"r²SCAN+rVV10": "P1, with a polar distortion", "PBEsol": "P1, with a polar distortion", "LDA": "P1, with a polar distortion"}, "a_b_c_A": {"r²SCAN+rVV10": [4.216, 4.194, 4.193], "PBEsol": [4.209, 4.192, 4.192], "LDA": [4.167, 4.155, 4.154]}, "angles_deg": {"r²SCAN+rVV10": [91.3, 90.5, 90.7], "PBEsol": [90.8, 90.1, 90.2], "LDA": [91.0, 90.3, 90.5]}, "volume_per_formula_unit_A3": {"r²SCAN+rVV10": 18.53, "PBEsol": 18.49, "LDA": 17.98}, "mean_polar_shift_of_Mg_along_a_b_c_A": {"r²SCAN+rVV10": [0.015, -0.028, 0.027], "PBEsol": [0.013, -0.027, 0.027], "LDA": [0.011, -0.026, 0.026]}, "polarisation_of_the_ions'_shifts_by_formal_charges_uC_per_cm2": {"r²SCAN+rVV10": 20.6, "PBEsol": 19.5, "LDA": 19.5}, "as_a_film": {"normal_along_a_b_c": [0.57, 0.58, 0.58], "electrode's_a_A": {"r²SCAN+rVV10": [4.224], "PBEsol": [4.204], "LDA": [4.174]}, "strain_of_a_that_sets_the_plane_percent": {"r²SCAN+rVV10": [1.33], "PBEsol": [0.34], "LDA": [0.86]}, "mean_stress_in_the_plane_GPa": {"r²SCAN+rVV10": 4.6, "PBEsol": 1.1, "LDA": 3.0}, "energy_over_the_stress-free_cell_meV_per_formula_unit": {"r²SCAN+rVV10": 7.1, "PBEsol": 0.4, "LDA": 2.9}}, "what_explains_them_in_r²SCAN+rVV10": {"by_element": {"Be": {"mean_bond_A": 1.62, "shortest_bond_A": 1.588, "coordination": 3.0, "largest_shift_A": 0.83, "mean_PBEsol_born_charge_along_a_b_c_e": [1.94, 1.89, 1.89]}, "Mg": {"mean_bond_A": 2.097, "shortest_bond_A": 1.993, "coordination": 5.8, "largest_shift_A": 0.14, "mean_PBEsol_born_charge_along_a_b_c_e": [1.97, 1.97, 1.97]}, "O": {"largest_shift_A": 0.21, "mean_PBEsol_born_charge_along_a_b_c_e": [-1.97, -1.96, -1.96]}}, "framework's_bonds": {"ideal": 96, "lost": 6, "new": 0}, "valence_edge": {"over_the_mean_potential_at_the_oxygen_cores_eV": 121.54, "elements'_shares": {"O": 0.97}}, "conduction_edge": {"over_the_mean_potential_at_the_oxygen_cores_eV": 126.81, "elements'_shares": {"O": 0.5, "Mg": 0.4, "Be": 0.1}}}, "changes": {"from": "rock-salt MgO with 2 Be for Mg in 16 formula units, with its cations in a quasi-random order, as a (111) film at 0% biaxial strain", "1000 over the static permittivity normal to the film": {"r²SCAN+rVV10": -4.2, "PBEsol": -0.9, "LDA": -2.0, "methods_agree_on_the_sign": "yes"}, "1000 over the mean static permittivity": {"r²SCAN+rVV10": -3.9, "PBEsol": -0.8, "LDA": -1.6, "methods_agree_on_the_sign": "too close to tell"}, "the permittivity between fields of ±1 MV/cm normal to the film": {"r²SCAN+rVV10": 0.39, "PBEsol": 0.1, "LDA": 0.18, "methods_agree_on_the_sign": "too close to tell"}, "the gap, in eV": {"r²SCAN+rVV10": -0.24, "PBEsol": -0.05, "LDA": -0.15, "HSE06": -0.24, "dielectric-dependent hybrid": -0.26, "methods_agree_on_the_sign": "yes"}}, "r²SCAN+rVV10_structure": {"cell_A": [[4.178, 4.119, 4.121], [4.212, 4.213, -4.264], [-4.22, 4.268, -4.217]], "fractional_positions": {"Be": "0.2514 0.9048 0.7544; 0.2490 0.2363 0.8989", "Mg": "0.0110 0.2560 0.2478; 0.0047 0.0074 0.0036; 0.9915 0.7415 0.7577; 0.9971 0.5035 0.4900; 0.5024 0.2504 0.7423; 0.2502 0.4982 0.2441; 0.2498 0.7479 0.4951; 0.4890 0.0163 0.4887; 0.7433 0.0090 0.2522; 0.7626 0.2504 0.5117; 0.7559 0.5026 0.7588; 0.4958 0.7614 0.2498; 0.5080 0.4821 0.0163; 0.7382 0.7628 0.9996", "O": "0.0247 0.9855 0.5316; 0.0112 0.2577 0.7620; 0.9799 0.5226 0.9989; 0.4865 0.0202 0.9993; 0.2502 0.9915 0.2611; 0.5041 0.5045 0.5059; 0.9955 0.7590 0.2513; 0.2504 0.4732 0.7653; 0.2492 0.2647 0.4881; 0.5208 0.2515 0.2702; 0.7517 0.0040 0.7559; 0.4775 0.7593 0.7565; 0.2502 0.7604 0.9824; 0.7478 0.5062 0.2536; 0.7528 0.2530 0.0047; 0.7476 0.7559 0.5020"}}, "run_times": ["a search with the learned potential PET-MAD, 12 runs (8 to 32 atoms): 23 to 327 s each on 16 vCPUs (AMD EPYC).", "a search with the learned potential PET-MAD, 9 runs (32 atoms): 117 to 192 s each on 32 vCPUs (AMD EPYC, Intel Xeon).", "PBEsol relaxation in VASP, 12 runs (32 atoms): 59 to 134 s each on 32 vCPUs (AMD EPYC, Intel Xeon).", "PBEsol forces on displaced atoms in VASP, 22 runs (32 atoms): 291 to 562 s each on 32 vCPUs (AMD EPYC, Intel Xeon).", "r²SCAN+rVV10 relaxation in VASP, 2 runs (32 atoms): 489 to 678 s each on 32 vCPUs (AMD EPYC).", "PBEsol permittivity and Born charges by perturbation theory in VASP, 4 runs (32 atoms): 263 to 353 s each on 32 vCPUs (AMD EPYC, Intel Xeon).", "r²SCAN+rVV10 forces on displaced atoms in VASP, 11 runs (32 atoms): 195 to 543 s each on 32 vCPUs (AMD EPYC, Intel Xeon).", "r²SCAN+rVV10 relaxation under constant forces in VASP, 4 runs (32 atoms): 382 to 538 s each on 32 vCPUs (AMD EPYC).", "PBEsol relaxation under constant forces in VASP, 4 runs (32 atoms): 73 to 110 s each on 32 vCPUs (AMD EPYC, Intel Xeon).", "LDA relaxation in VASP, 2 runs (32 atoms): 85 to 135 s each on 32 vCPUs (AMD EPYC).", "LDA forces on displaced atoms in VASP, 7 runs (32 atoms): 53 to 266 s each on 32 vCPUs (AMD EPYC, Intel Xeon).", "LDA permittivity and Born charges by perturbation theory in VASP, 2 runs (32 atoms): 261 to 317 s each on 32 vCPUs (AMD EPYC).", "LDA relaxation under constant forces in VASP, 4 runs (32 atoms): 98 to 106 s each on 32 vCPUs (AMD EPYC).", "PBEsol relaxation in VASP (8 atoms): 242 s on 16 vCPUs (AMD EPYC).", "r²SCAN+rVV10 relaxation in VASP (8 atoms): 572 s on 16 vCPUs (AMD EPYC).", "LDA relaxation in VASP (8 atoms): 211 s on 16 vCPUs (AMD EPYC).", "r²SCAN+rVV10 levels on a fine mesh in VASP (32 atoms): 175 s on 32 vCPUs (AMD EPYC).", "PBEsol levels on a fine mesh in VASP, 3 runs (32 atoms): 81 to 129 s each on 32 vCPUs (AMD EPYC).", "LDA levels on a fine mesh in VASP (32 atoms): 96 s on 32 vCPUs (AMD EPYC).", "HSE06 single point in VASP, 2 runs (32 atoms): 306 to 399 s each on 32 vCPUs (AMD EPYC, Intel Xeon).", "dielectric-dependent hybrid single point in VASP (32 atoms): 564 s on 32 vCPUs (AMD EPYC)."]}